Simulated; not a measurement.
{"formula": "SrIrGe", "space_group": "P-6m2", "property": "Mössbauer parameters", "of": {"nucleus": "193Ir"}, "method": {"name": "r²SCAN", "program": "dft", "known_error": "These runs use's own PAW data, which differ from the ground state's."}, "notes": ["Spin–orbit coupling is left out, which can move the gradients at and beside Ir. In our tests it moved some heavy elements' by next to nothing, and Bi's in Bi₂Se₃ by over half."], "caution": "The crystal's structure or ground state is in some doubt; see the notes after the results.", "structure": {"cell": {"a": 4.174, "c": 4.718}, "sites": [["Sr", "1a", 0, 0, 0], ["Ir", "1d", "1/3", "2/3", 0.5], ["Ge", "1f", "2/3", "1/3", 0.5]], "relaxed_in": "r²SCAN", "starting_structure": "a calculated one from the Alexandria database"}, "values": {"sites": {"Ir": {"isomer_shift_mm_per_s": 0.98, "quadrupole_splitting_mm_per_s": 2.08, "Vzz_1e21_V_per_m2": 13.5, "asymmetry": 0, "Vzz_axis": "along c"}}}, "ground_state": {"method": "r²SCAN", "program": "dft", "energy_above_hull_meV_per_atom": 62, "magnetic_order": "none"}, "notes_on_the_results": {"notes": ["The parameters are for atoms at rest. Velocities are for the γ ray of 73 keV. The splitting has the sign of eQVzz, for the ground level's tabulated quadrupole moment Q of +751 mb (Stone, IAEA, INDC(NDS)-0833, 2021).", "By Löwdin's projections in the DFT code, Ir's d orbitals hold 8.18 electrons, and dxy + dx²−y² − (dxz + dyz)/2 − dz² is −0.25, with z along the axis of Vzz. These counts move charge from anions to cations, so they compare only between sites with like neighbours, and to about 0.03 electron. A positive imbalance makes Vzz more positive, but uneven p orbitals, which aren't counted, often outweigh it.", "The isomer shift is against Ir metal, from the density at the nucleus by a straight line that is fitted to the measured shifts of 7 sites. So few sites make the known error itself unsure, and five of them are complex ions, which we calculated in salts of our own choice.", "The remaining notes are on the crystal's structure and ground state.", "Another structure of this formula, one from Alexandria in space group P4/nmm, lies 50 meV per atom below the crystal."]}, "run_times": {"this_property": ["r²SCAN single point with electric field gradients (3 atoms, 17,496 k-points): 3.2 min on 4 vCPUs (Intel Xeon).", "r²SCAN single point with electric field gradients on a coarser k-mesh as a check (3 atoms, 6,800 k-points): 44 s on 4 vCPUs (Intel Xeon).", "r²SCAN single point (3 atoms, 3,584 k-points): 34 s on 4 vCPUs (Intel Xeon).", "Together these used 18 vCPU-minutes."]}}